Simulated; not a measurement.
{"material": "amorphous Be₀.₇Nb₀.₃O₁.₄₅ on Si", "family": "amorphous insulators on silicon, germanium and other cubic channels", "design": {"channel": "Si", "host": "Be", "guest": "Nb", "share": 0.3, "nitrogen": 0}, "what": "one cell of amorphous Be₀.₇Nb₀.₃O₁.₄₅", "formula": "Be37Nb16O77", "method": "Quenched from the melt with the learned potential PET-MAD, which also gave the vibrations, and relaxed with its cell in r²SCAN (our DFT code). The gap with vibrations is from one snapshot, so its difference from the gap at rest is noisy. A gap is at Γ. It passes over one filled level for every 20 anions, and up to as many empty ones that are spread over fewer than ten atoms. The optical permittivity is from r²SCAN in VASP.", "check_against_measurements": {"summary": "This method failed its check, against internal photoemission from one group on 12 channels and photoemission from seven groups on silicon. Between channels, a change in the insulator's conduction edge over the channel's valence edge was 0.68 eV off (root mean square), where 0.5 was allowed and predicting no change gives 0.70. A change of insulator was 0.69 eV off for electrons, against 0.64, and 0.87 for holes, against 0.92. Without silica, both were about twice as far off as predicting no change. Against internal photoemission, the conduction edges of insulators other than silica lay 0.5 eV too low on silicon, on average, and 0.5 eV too high on germanium. Barriers for holes were 0.7 eV too high on average, and Al₂O₃'s and HfO₂'s on silicon 0.9 to 2.3 eV too high. Nine of the alloy channels weren't compared, SiGe among them. The channel's gap, which the barrier for electrons subtracts, is unchecked, as are the density, the permittivity and the bonds.", "properties": {}}, "caveats": ["By our own rule, a cell is partly crystallised if its cations' strongest Bragg peak is over half a perfect crystal's. Glassy ones have 0.15 to 0.4 of it, and some lie between.", "The hybrid's gaps of these glasses can miss those of real films by about 2 eV either way. Silica's is 9.9 eV against a measured 8.9 (Afanas'ev and Stesmans, 2000)."], "quench_ps": 14.4, "partly_crystallised": false, "density_g_cm3": 3.315, "optical_permittivity_zz": 3.311, "gap_ev": {"r2scan": 3.633, "hse06": 4.754, "dielectric_dependent_pbe0": 6.023, "dielectric_dependent_pbe0_with_vibrations": 5.707}, "cations": {"Be": {"anions_around": 3.514, "median_bond_angstrom": 1.586}, "Nb": {"anions_around": 5.5, "median_bond_angstrom": 1.94}}, "largest_force_left_ev_angstrom": 0.025, "structure_from_learned_potential": {"lattice_angstrom": [[11.592, 0.0, 0.0], [0.0, 11.592, 0.0], [0.0, 0.0, 11.592]], "sites_fractional": [["Be", 0.6613, 0.3829, 0.3061], ["Be", 0.3657, 0.248, 0.0048], ["Be", 0.7446, 0.3024, 0.6724], ["O", 0.2657, 0.4738, 0.7494], ["O", 0.109, 0.2183, 0.2431], ["Be", 0.9575, 0.7676, 0.9322], ["Be", 0.7896, 0.7029, 0.7544], ["Be", 0.3063, 0.0605, 0.1835], ["O", 0.4058, 0.9745, 0.4699], ["O", 0.4665, 0.7326, 0.8186], ["O", 0.4687, 0.0975, 0.6761], ["Be", 0.4954, 0.177, 0.7996], ["O", 0.8084, 0.9097, 0.3172], ["O", 0.628, 0.1633, 0.8482], ["O", 0.2351, 0.7487, 0.8407], ["O", 0.7961, 0.0589, 0.7112], ["O", 0.8576, 0.6028, 0.6519], ["Nb", 0.4274, 0.4441, 0.2009], ["Be", 0.681, 0.5361, 0.1479], ["O", 0.8526, 0.6788, 0.878], ["Be", 0.1361, 0.1204, 0.3281], ["O", 0.1824, 0.0784, 0.875], ["O", 0.6617, 0.2121, 0.6188], ["O", 0.7666, 0.5562, 0.0463], ["O", 0.1009, 0.2967, 0.0564], ["Be", 0.5586, 0.1341, 0.5684], ["O", 0.2794, 0.8099, 0.2638], ["O", 0.5082, 0.5084, 0.8636], ["O", 0.7272, 0.9623, 0.1191], ["Nb", 0.3624, 0.9836, 0.6189], ["O", 0.4562, 0.3099, 0.7624], ["O", 0.6553, 0.7495, 0.9752], ["O", 0.1783, 0.8777, 0.458], ["Be", 0.1381, 0.3003, 0.933], ["O", 0.5555, 0.5196, 0.1072], ["O", 0.6356, 0.9376, 0.8133], ["Nb", 0.3484, 0.4493, 0.8808], ["O", 0.5283, 0.3474, 0.2838], ["O", 0.6696, 0.3601, 0.9721], ["Be", 0.9526, 0.5858, 0.8752], ["Be", 0.9528, 0.0732, 0.482], ["O", 0.8655, 0.2809, 0.7225], ["Nb", 0.6746, 0.8955, 0.4342], ["Be", 0.1617, 0.4847, 0.6738], ["O", 0.2756, 0.9503, 0.0836], ["O", 0.1553, 0.5822, 0.584], ["O", 0.0152, 0.8659, 0.8548], ["Be", 0.3147, 0.6899, 0.3066], ["Be", 0.2025, 0.2638, 0.1481], ["Be", 0.7575, 0.6647, 0.9729], ["O", 0.6127, 0.1676, 0.084], ["Be", 0.539, 0.6228, 0.7755], ["Nb", 0.5538, 0.8449, 0.9043], ["Be", 0.2463, 0.8303, 0.1363], ["O", 0.2156, 0.0351, 0.6135], ["Be", 0.7188, 0.5631, 0.6428], ["O", 0.9809, 0.9521, 0.5459], ["O", 0.8281, 0.8271, 0.7153], ["Be", 0.5573, 0.4419, 0.9906], ["O", 0.4187, 0.1497, 0.9157], ["O", 0.7251, 0.4891, 0.2645], ["O", 0.0569, 0.6611, 0.8993], ["O", 0.8689, 0.6613, 0.2982], ["Nb", 0.3112, 0.0295, 0.9442], ["O", 0.8369, 0.132, 0.4881], ["Be", 0.8318, 0.5349, 0.3275], ["O", 0.2954, 0.3604, 0.1991], ["Be", 0.2355, 0.911, 0.3368], ["Be", 0.475, 0.0564, 0.3686], ["O", 0.0296, 0.699, 0.4737], ["Be", 0.7465, 0.1033, 0.5866], ["Be", 0.1899, 0.6774, 0.9436], ["O", 0.4997, 0.9398, 0.031], ["O", 0.5104, 0.1596, 0.4452], ["O", 0.9104, 0.3987, 0.1376], ["Nb", 0.2036, 0.7426, 0.5481], ["O", 0.2046, 0.727, 0.0694], ["O", 0.0702, 0.276, 0.8236], ["O", 0.6944, 0.2949, 0.3948], ["O", 0.0051, 0.8649, 0.2645], ["Be", 0.6867, 0.0593, 0.7907], ["O", 0.5572, 0.7805, 0.4468], ["O", 0.2928, 0.1658, 0.0901], ["O", 0.5006, 0.3698, 0.5129], ["O", 0.9092, 0.4876, 0.4344], ["O", 0.6911, 0.4269, 0.6796], ["Nb", 0.578, 0.0298, 0.1471], ["Be", 0.7998, 0.2178, 0.3912], ["O", 0.8639, 0.2386, 0.0018], ["O", 0.6038, 0.9882, 0.3162], ["Nb", 0.5288, 0.4077, 0.659], ["Be", 0.5556, 0.2795, 0.4136], ["Nb", 0.8869, 0.929, 0.1552], ["O", 0.8745, 0.2167, 0.279], ["O", 0.0731, 0.0989, 0.4392], ["O", 0.3278, 0.5914, 0.2133], ["Nb", 0.5187, 0.6237, 0.4801], ["Nb", 0.977, 0.5555, 0.5581], ["O", 0.9102, 0.815, 0.0504], ["O", 0.2256, 0.033, 0.2894], ["O", 0.4361, 0.0615, 0.2333], ["O", 0.6638, 0.5768, 0.514], ["O", 0.2738, 0.5539, 0.9799], ["O", 0.2711, 0.3131, 0.9206], ["O", 0.6511, 0.0046, 0.5471], ["O", 0.0864, 0.7966, 0.6711], ["Nb", 0.9668, 0.2322, 0.1523], ["Be", 0.0909, 0.147, 0.8074], ["Be", 0.1186, 0.9963, 0.5157], ["O", 0.4903, 0.5543, 0.3462], ["O", 0.4424, 0.3665, 0.029], ["Nb", 0.8344, 0.396, 0.9976], ["O", 0.997, 0.0809, 0.7465], ["O", 0.0356, 0.4373, 0.6662], ["Be", 0.3444, 0.7931, 0.7863], ["O", 0.6676, 0.6469, 0.7394], ["Be", 0.1101, 0.7736, 0.805], ["Be", 0.2673, 0.6176, 0.1006], ["Be", 0.6446, 0.2249, 0.9649], ["Be", 0.974, 0.3546, 0.7673], ["O", 0.3772, 0.9294, 0.8267], ["O", 0.3186, 0.6812, 0.4453], ["O", 0.475, 0.5668, 0.6451], ["O", 0.9616, 0.0631, 0.114], ["O", 0.9283, 0.4544, 0.8729], ["Be", 0.8872, 0.1527, 0.7353], ["O", 0.7934, 0.7953, 0.4894], ["Nb", 0.9531, 0.9167, 0.7088], ["O", 0.3261, 0.8114, 0.6431], ["Nb", 0.919, 0.7848, 0.3782]]}, "structure_after_r2scan": {"lattice_angstrom": [[11.634, -0.022, 0.012], [-0.022, 11.538, -0.269], [0.012, -0.269, 11.393]], "sites_fractional": [["Be", 0.6625, 0.3819, 0.3073], ["Be", 0.3631, 0.2494, 0.0038], ["Be", 0.7467, 0.3054, 0.6738], ["O", 0.2686, 0.4624, 0.7404], ["O", 0.1096, 0.2175, 0.2477], ["Be", 0.9548, 0.7704, 0.9332], ["Be", 0.79, 0.7031, 0.7559], ["Be", 0.3061, 0.065, 0.1838], ["O", 0.3873, 0.9697, 0.4539], ["O", 0.4619, 0.7322, 0.8178], ["O", 0.4639, 0.0934, 0.6699], ["Be", 0.4926, 0.1722, 0.8002], ["O", 0.8022, 0.9082, 0.3192], ["O", 0.6229, 0.1596, 0.8504], ["O", 0.2334, 0.7654, 0.8491], ["O", 0.7919, 0.0614, 0.712], ["O", 0.8578, 0.6015, 0.65], ["Nb", 0.4313, 0.4444, 0.2003], ["Be", 0.683, 0.538, 0.1509], ["O", 0.8534, 0.6785, 0.8778], ["Be", 0.1362, 0.1194, 0.3319], ["O", 0.1767, 0.0789, 0.876], ["O", 0.6543, 0.2181, 0.6227], ["O", 0.7735, 0.5605, 0.0532], ["O", 0.1011, 0.2982, 0.061], ["Be", 0.5562, 0.1315, 0.566], ["O", 0.3059, 0.8213, 0.2661], ["O", 0.5105, 0.5059, 0.8611], ["O", 0.727, 0.9678, 0.1203], ["Nb", 0.3535, 0.9801, 0.6158], ["O", 0.4552, 0.3043, 0.7631], ["O", 0.6595, 0.7493, 0.9824], ["O", 0.1796, 0.8764, 0.4552], ["Be", 0.1372, 0.3015, 0.935], ["O", 0.5592, 0.523, 0.1078], ["O", 0.6389, 0.9319, 0.8122], ["Nb", 0.3489, 0.4457, 0.8753], ["O", 0.5314, 0.3446, 0.2793], ["O", 0.6732, 0.3614, 0.9732], ["Be", 0.9542, 0.5873, 0.8747], ["Be", 0.9479, 0.0682, 0.4813], ["O", 0.8653, 0.2816, 0.7239], ["Nb", 0.6673, 0.8911, 0.4322], ["Be", 0.1619, 0.4794, 0.669], ["O", 0.2745, 0.9521, 0.0824], ["O", 0.1545, 0.5803, 0.5862], ["O", 0.0084, 0.8719, 0.8616], ["Be", 0.3269, 0.6971, 0.3007], ["Be", 0.2025, 0.2662, 0.153], ["Be", 0.7684, 0.6725, 0.9852], ["O", 0.614, 0.1717, 0.0878], ["Be", 0.5374, 0.6199, 0.774], ["Nb", 0.561, 0.8378, 0.9036], ["Be", 0.253, 0.836, 0.1436], ["O", 0.21, 0.0359, 0.6175], ["Be", 0.7201, 0.5632, 0.6414], ["O", 0.9748, 0.9415, 0.5358], ["O", 0.8288, 0.8259, 0.7149], ["Be", 0.5597, 0.4438, 0.9883], ["O", 0.414, 0.1488, 0.9141], ["O", 0.7258, 0.4877, 0.2657], ["O", 0.058, 0.6666, 0.8969], ["O", 0.8766, 0.6598, 0.2987], ["Nb", 0.306, 0.0288, 0.942], ["O", 0.8339, 0.1316, 0.4909], ["Be", 0.8403, 0.5312, 0.3197], ["O", 0.2968, 0.3641, 0.2032], ["Be", 0.2745, 0.9256, 0.3552], ["Be", 0.471, 0.0503, 0.365], ["O", 0.0283, 0.6956, 0.475], ["Be", 0.7425, 0.1049, 0.5889], ["Be", 0.189, 0.686, 0.9461], ["O", 0.4979, 0.9406, 0.0243], ["O", 0.5113, 0.1551, 0.4418], ["O", 0.9117, 0.3997, 0.1476], ["Nb", 0.1987, 0.7385, 0.5383], ["O", 0.2036, 0.7295, 0.0784], ["O", 0.0715, 0.2766, 0.8218], ["O", 0.6937, 0.2928, 0.3943], ["O", 0.9998, 0.8739, 0.2707], ["Be", 0.685, 0.0553, 0.7927], ["O", 0.5512, 0.7765, 0.4584], ["O", 0.2912, 0.168, 0.0902], ["O", 0.4976, 0.3665, 0.5108], ["O", 0.9135, 0.4817, 0.4266], ["O", 0.6948, 0.4297, 0.6783], ["Nb", 0.5771, 0.0328, 0.1441], ["Be", 0.7999, 0.2174, 0.3944], ["O", 0.8662, 0.2389, 0.001], ["O", 0.5917, 0.9714, 0.3117], ["Nb", 0.5335, 0.3972, 0.6604], ["Be", 0.5548, 0.2752, 0.408], ["Nb", 0.884, 0.9313, 0.1591], ["O", 0.8759, 0.2137, 0.282], ["O", 0.0684, 0.0964, 0.4422], ["O", 0.3379, 0.5961, 0.2053], ["Nb", 0.5231, 0.6171, 0.4872], ["Nb", 0.9785, 0.5512, 0.5554], ["O", 0.8994, 0.8066, 0.0559], ["O", 0.2333, 0.0387, 0.296], ["O", 0.4373, 0.0682, 0.2298], ["O", 0.6687, 0.5726, 0.5097], ["O", 0.2742, 0.5599, 0.9705], ["O", 0.2689, 0.3148, 0.9229], ["O", 0.6462, 0.0074, 0.5466], ["O", 0.0859, 0.8024, 0.6742], ["Nb", 0.9686, 0.2324, 0.1548], ["Be", 0.0915, 0.1468, 0.8023], ["Be", 0.1132, 0.991, 0.5112], ["O", 0.4872, 0.5497, 0.3484], ["O", 0.4438, 0.3676, 0.025], ["Nb", 0.838, 0.3977, 0.0026], ["O", 0.9956, 0.0809, 0.7392], ["O", 0.0351, 0.4348, 0.6641], ["Be", 0.342, 0.799, 0.7843], ["O", 0.6658, 0.6518, 0.7395], ["Be", 0.1086, 0.782, 0.8093], ["Be", 0.2706, 0.6207, 0.0969], ["Be", 0.6436, 0.2266, 0.9681], ["Be", 0.9763, 0.3555, 0.7664], ["O", 0.3736, 0.9374, 0.8115], ["O", 0.3105, 0.6767, 0.4367], ["O", 0.4791, 0.5601, 0.6471], ["O", 0.9611, 0.0609, 0.1107], ["O", 0.9327, 0.4556, 0.8782], ["Be", 0.8856, 0.1532, 0.7357], ["O", 0.7857, 0.7924, 0.4868], ["Nb", 0.9543, 0.9137, 0.7086], ["O", 0.3224, 0.8085, 0.639], ["Nb", 0.9186, 0.7897, 0.3835]]}, "run_times": ["r²SCAN and HSE06 on the channel's crystal in our DFT code (8 atoms): 26 s on 16 vCPUs (Intel Xeon).", "melt, quench and vibrations of the glass with PET-MAD, 6 runs (130 atoms): 1,190 to 4,133 s each on 4 vCPUs (AMD EPYC, Intel Xeon).", "r²SCAN relaxation of the glass in our DFT code, 6 runs (130 atoms): 104 to 1,177 s each on 16 vCPUs (AMD EPYC, Intel Xeon).", "levels of the glass in our DFT code, once with HSE06 and twice with dielectric-dependent PBE0, 6 runs (130 atoms): 264 to 456 s each on 16 vCPUs (AMD EPYC, Intel Xeon).", "melt and quench of the insulator on the channel with PET-MAD, 10 runs (234 atoms): 614 to 2,981 s each on 16 vCPUs (AMD EPYC, Intel Xeon).", "r²SCAN relaxation of the stack in our DFT code, 10 runs (234 atoms): 98 to 318 s each on 16 vCPUs (AMD EPYC, Intel Xeon)."]}